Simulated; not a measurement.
{"defect": "interstitial H", "place": "1.4 Å into the amorphous Al₂O₃ from interface 1, the upper As-terminated (001) face of GaAs under Al₂O₃", "stack": "Al₂O₃ on As-terminated GaAs(001)", "series": ["interstitial H in a stack of Al₂O₃ on As-terminated GaAs(001), by its depth at interface 1, the upper As-terminated (001) face of GaAs under Al₂O₃"], "model": "The clean cell has 242 atoms and is 11.3 × 11.3 Å in the plane. It repeats 19 Å of GaAs and 12 Å of amorphous Al₂O₃, with no vacuum. The cell is a periodic stack of 19 Å of GaAs(001), at its own r²SCAN lattice in the plane, and 12 Å of amorphous Al₂O₃, of about 3.1 g/cm³. The channel's two faces have 12 As–Al and 4 As–H bonds, and 4 As–As between their own atoms. The film has just enough oxygen to close every shell. The learned potentials NEP89 and PET-MAD melted the film and cooled it over about 110 ps, with restraints that kept the faces' chosen bonds, the layers and a small dipole, and kept it from crystallising. It was chosen from several such quenches for a clean gap and a weak field in the channel, in r²SCAN. r²SCAN made and undid 24 defects in it, to let it settle, and relaxed its atoms and its period. A real interface has many local structures, and this is only one model. Its faces' As was allowed to bond to the film's metal but not to O, which sets a large dipole. Eight As atoms there are threefold. In HSE06 the film's bands, and probably its defects' levels with them, lie 1.0 eV lower against the channel than on a cation-terminated (001) face, and the barrier for electrons is 0.4 eV in place of 1.4. Measured barriers are nearer the latter.", "method": "Plane-wave PAW DFT in our DFT code, with waves that fade out about a cutoff of 510 eV and end at 561, the one k-point (¼, ¼, ¼) and 0.01 eV of Gaussian smearing. The meta-GGA r²SCAN and the screened hybrid HSE06 each relaxed all the atoms, at a fixed lattice. The learned potential PET-MAD, which knows no charge, relaxed 90 starts near this site and proposed 26 forms. Rough neutral single points, and then the relaxed states' orbitals, suggested which charges could be stable with the Fermi level between about -1.6 and 1.5 eV on HSE06's scale below. No charge past ±4 was tried, nor past ±2 in a cell that differs from the clean one only by an O atom or an added H. r²SCAN relaxed the likeliest forms, and some that were built by rule, with the charge +1, 0 or −1. In each charge that it held, it also relaxed any new form among the lowest two that another learned potential found from those forms and 32 or more distortions. That search had two rounds, whose starts and forms are counted together, repeats included. The second had more and other distortions, and handed up to twice as many forms to r²SCAN. HSE06 relaxed the lowest of them and further starts, with the charge +1, 0 or −1. Each charge's lowest state was then solved again, in every functional, with a free spin and a search for lower electronic states. A charge counts only if it stays at the defect. Its periodic images are removed by this study's own solution of Komsa and Pasquarello's model, with a Gaussian charge and a fitted dipole between layers of calculated permittivity, lined up at the far atoms. As a check, HSE06 relaxed each state again in a cell of twice the area, without that search. A layer's band edges are calculated apart, in the same functional on a k-mesh, and lined up by the potential at its inner atoms. They are the bulk material's, and lack a thin layer's confinement, though a monolayer's are those of the lone sheet. A crystal's have r²SCAN's shift from spin–orbit coupling, which nothing else has, and a glass's lie in the tails of its bands. No energy has vibrations or temperature.", "known_errors": "Against 10 measured levels of dangling bonds at Si and SiC under SiO₂, HSE06 was 0.58 eV off on average (28% of the gap). That failed our check, as it did no better between like cases than predicting no change. On Si its +1/0 levels were on average 0.31 eV too low (28%), and its 0/−1 levels 0.13 eV too high (12%). On SiC those of a C adatom over a second-layer C, which may not be the measured centre, were 2.01 eV too high (62%). Against 46 measured levels of main-group defects in bulk crystals, placed in the middle of such stacks' channels, HSE06 gave a value for 43, and was 0.13 eV off on average (7% of the gap). That missed our marks, but beat predicting no change between like cases. Against 24 measured levels of transition metals placed likewise, HSE06 was 0.18 eV off on average (13% of the gap). That passed our check. Against 9 measured levels in insulators, which are less surely assigned, HSE06 gave a value for 7, and was 0.54 eV off on average (8% of the insulator's calculated gap), mostly too low. That missed our marks, but beat predicting no change between like cases. Against 36 measured valence offsets at insulators, HSE06 was 0.73 eV off on average (36% of their size), mostly too low. That missed our marks, but beat predicting no change between like cases. HSE06's isotropic hyperfine couplings were a median of 22% from 9 measured ones. That missed our marks, but beat predicting no change between like cases. This stack's HSE06 barrier for holes from GaAs into amorphous Al₂O₃, as a mean over its interfaces, is 1.01 eV (36%) over the median of 3 laboratories' measurements, which span 0.7 eV. This stack's HSE06 barrier for electrons from the valence edge of GaAs into amorphous Al₂O₃, as a mean over its interfaces, is 1.87 eV (54%) under the median of 2 laboratories' measurements. A 4×4 k-mesh moved r²SCAN's formation energies of seven defects by up to 0.03 eV (about 1%) in a stack on Si that is 12 Å wide, and a Si vacancy's by 0.18 eV (about 5%) in one of 11 Å. The search for forms had one round unless the method says two, and it can miss a lower one, above all in a glass. After one round, a harder search put some charge over 0.1 eV lower in r²SCAN in 18 of 70 random defects, by 0.55 eV on average (19% of those formation energies) and up to 1.3. After two, a third round did so in 8 of 50 others, by 0.47 eV on average (23% of those formation energies) and up to 1.0. A state with fewer than two unpaired electrons had our DFT code's light search for lower electronic states, and its standard one lowered none of 180 such states. In 139 defects, VASP's r²SCAN levels on the same structures differed by 0.02 eV on average (0.8% of the first layer's HSE06 gap).", "notes": ["The defect may have further levels in its own layer's wider gap, since a charge whose orbital lies in the bands of GaAs can't be kept on it here.", "In charge +1 it lies 1.1 Å into the GaAs from interface 1, the upper As-terminated (001) face of GaAs under Al₂O₃.", "At a level outside the gap of GaAs, one of the two charges would in time give its carrier to those bands. It stays at the defect here, since this thin cell's gap is wider or its own atoms hold it."], "conventions": "Edges, levels and orbitals count from each functional's own valence edge of GaAs, where that layer comes nearest to the defect. A formation energy has the Fermi level there, and exchanges atoms with H₂ molecules. Atoms keep their numbers in the clean stack. The near atoms' places count from the defect's centre, with z across the layers. Each is at its periodic image nearest that, so a bond may cross the cell's edge. An IAO charge is an atom's charge in our DFT code's intrinsic atomic orbitals. A distortion includes any shift of whole layers against each other, which so small a cell can exaggerate.", "band_edges_eV": {"HSE06": {"GaAs": {"valence": 0.0, "conduction": 1.25}, "amorphous Al₂O₃": {"valence": -3.96, "conduction": 1.47}}, "HISS": {"GaAs": {"valence": 0.0, "conduction": 1.62}, "amorphous Al₂O₃": {"valence": -4.56, "conduction": 1.95}}, "TASK": {"GaAs": {"valence": 0.0, "conduction": 1.56}, "amorphous Al₂O₃": {"valence": -3.69, "conduction": 2.43}}, "r²SCAN": {"GaAs": {"valence": 0.0, "conduction": 0.85}, "amorphous Al₂O₃": {"valence": -3.33, "conduction": 1.05}}, "G₀W₀ from HSE06, in the bulk crystal, on HSE06's scale, with no like correction to the defect's levels": {"known_error": "G₀W₀'s edges aren't shown to be better than the hybrids'. It has no vertex terms or vibrations, its gap of Si is 1.41 eV, or 26% over the 1.12 measured at room temperature, and a start from r²SCAN made seven crystals' gaps 6 to 15% narrower.", "GaAs": {"valence": -0.58, "conduction": 0.91}}}, "lowest held charges as the Fermi level rises through the gap of GaAs": {"HSE06": ["+1", "−1"], "HISS": ["+1", "−1"], "TASK": ["−1"], "r²SCAN": ["−1"]}, "charge_transition_levels": [{"charges": "+1/0", "eV": {"HSE06": 1.0, "HISS": 1.09, "TASK": 0.91, "r²SCAN": 0.71}, "against GaAs": {"in the gap": ["HSE06", "HISS", "TASK", "r²SCAN"]}, "in_HSE06": {"both_charges_can_be_the_lowest": false, "mass_weighted_distortion_angstrom_root_u": 7.6, "note": "The two charges differ in their bonds, so the distortion and any relaxation energy include that rebonding, which may have a barrier.", "from the edges of GaAs, eV": {"over_valence": 1.0, "under_conduction": 0.25}, "from the edges of amorphous Al₂O₃, eV": {"over_valence": 4.97, "under_conduction": 0.47}, "eV in a cell of twice the area": 0.94}}, {"charges": "+1/−1", "eV": {"HSE06": 0.09, "HISS": 0.19, "TASK": -0.24, "r²SCAN": -0.19}, "against GaAs": {"in the gap": ["HSE06", "HISS"], "under the valence edge": ["TASK", "r²SCAN"]}, "in_HSE06": {"both_charges_can_be_the_lowest": true, "mass_weighted_distortion_angstrom_root_u": 12.3, "note": "The two charges differ in their bonds, so the distortion and any relaxation energy include that rebonding, which may have a barrier.", "from the edges of GaAs, eV": {"over_valence": 0.09, "under_conduction": 1.16}, "from the edges of amorphous Al₂O₃, eV": {"over_valence": 4.05, "under_conduction": 1.39}, "eV in a cell of twice the area": 0.05}}, {"charges": "0/−1", "eV": {"HSE06": -0.83, "HISS": -0.71, "TASK": -1.39, "r²SCAN": -1.09}, "against GaAs": {"under the valence edge": ["HSE06", "HISS", "TASK", "r²SCAN"]}, "in_HSE06": {"both_charges_can_be_the_lowest": false, "mass_weighted_distortion_angstrom_root_u": 11.5, "note": "The two charges differ in their bonds, so the distortion and any relaxation energy include that rebonding, which may have a barrier.", "from the edges of GaAs, eV": {"over_valence": -0.83, "under_conduction": 2.08}, "from the edges of amorphous Al₂O₃, eV": {"over_valence": 3.14, "under_conduction": 2.3}, "at the fixed atoms of charge 0": {"vertical_level_eV": 0.65, "relaxation_energy_eV": 1.48}, "eV in a cell of twice the area": -0.84}}], "U = E(q+1) + E(q−1) − 2E(q), in eV, by q": {"0": {"HSE06": -1.83, "HISS": -1.81, "TASK": -2.29, "r²SCAN": -1.81}}, "charge_states": [{"charge": "+1", "formation_energy_eV": {"HSE06": -0.62, "HISS": -0.86, "r²SCAN": -0.42}, "in_HSE06": {"net_spin_moment_mu_B": 0, "atoms": [{"atom": "H243", "bonds_angstrom": {"As104": 1.515}, "iao_charge": 0.01}, {"atom": "Al165", "bonds_angstrom": {"O149": 1.773, "O170": 1.801, "O218": 1.816, "O129": 1.83}, "bond_angles_degrees": [90.5, 95.8, 97.5, 116.3, 123.1, 135.8], "iao_charge": 1.34, "iao_charge_in_the_clean_stack": 1.31}, {"atom": "O186", "bonds_angstrom": {"Al140": 1.728, "Al144": 1.73}, "bond_angles_degrees": [147.4], "iao_charge": -0.92, "iao_charge_in_the_clean_stack": -0.9}], "new_bonds_angstrom": {"As104–H243": 1.51}, "broken_bonds_angstrom": {"Al165–O186": 2.42}, "largest_move_of_a_host_atom_angstrom": {"within 5 Å": 0.94, "beyond": 0.17}, "included_correction_for_periodic_images_eV": 0.05, "near_atoms_angstrom": {"Al160": [0.13, 1.09, 1.7], "Al140": [0.23, -2.07, -0.16], "O237": [-1.6, 1.03, 0.97], "O193": [1.57, -1.26, 0.8], "O186": [-1.39, -1.69, 0.32], "O176": [1.74, 1.38, 1.02], "Al144": [-2.55, -0.47, 0.69], "O239": [0.3, -0.18, 2.89], "Al127": [2.97, 0.0, 0.85], "Al195": [1.08, -1.79, 2.81], "As104": [0.34, -2.43, -2.53], "As101": [-2.8, 0.46, -2.09], "O167": [-0.16, 2.7, 2.47], "As102": [0.28, 3.02, -2.11], "O170": [-2.6, -1.05, 2.49], "O133": [1.06, -3.58, 0.4], "Al234": [-2.61, 2.49, 1.22], "O149": [-0.26, -2.99, 2.54], "Al165": [-2.01, -2.75, 2.41], "H243": [1.39, -3.52, -2.43], "O218": [-2.12, -4.11, 1.2], "O129": [-3.21, -3.42, 3.62]}}, "change of HSE06's formation energy in a cell of twice the area, eV": 0.05, "higher_forms_without_the_electronic_search": {"r²SCAN": [{"eV_higher": 0.76, "net_spin_moment_mu_B": 0, "new_bonds_angstrom": {"As97–H243": 1.52}}, {"eV_higher": 1.0, "net_spin_moment_mu_B": 0, "new_bonds_angstrom": {"O133–H243": 0.98}}, {"eV_higher": 1.76, "net_spin_moment_mu_B": 0, "new_bonds_angstrom": {"O193–H243": 1.03}, "broken_bonds_angstrom": {"Al182–O239": 2.85, "O193–Al195": 3.14}}]}}, {"charge": "0", "formation_energy_eV": {"HSE06": 0.38, "HISS": 0.23, "r²SCAN": 0.29}, "in_HSE06": {"net_spin_moment_mu_B": 1, "atoms": [{"atom": "H243", "bonds_angstrom": {"Al160": 1.735, "Al140": 1.76}, "bond_angles_degrees": [122.3], "iao_charge": -0.24}, {"atom": "As104", "bonds_angstrom": {"Ga89": 2.434, "Al140": 2.446, "Ga96": 2.453}, "bond_angles_degrees": [116.8, 118.6, 124.6], "iao_charge": -0.07, "iao_charge_in_the_clean_stack": -0.35}], "new_bonds_angstrom": {"Al140–H243": 1.76, "Al160–H243": 1.74}, "largest_move_of_a_host_atom_angstrom": {"within 5 Å": 0.53, "beyond": 0.14}, "hirshfeld_spins": {"As104": 0.69}, "hyperfine_couplings_MHz": [{"atom": "As104", "isotope": "As-75", "isotropic": 86.5, "principal_values": [-150.8, -146.9, 557.1]}, {"atom": "As101", "isotope": "As-75", "isotropic": 94.3, "principal_values": [89.0, 94.4, 99.6]}, {"atom": "As86", "isotope": "As-75", "isotropic": 45.2, "principal_values": [32.9, 34.2, 68.5]}, {"atom": "Ga89", "isotope": "Ga-69", "isotropic": -63.1, "principal_values": [-67.8, -61.5, -60.1]}], "localised_orbitals": [{"eV": 0.6, "spin": "down", "filling": 0.0, "share_on_the_near_atoms": 0.68, "largest_shares": {"As104": 0.58}}], "included_correction_for_periodic_images_eV": -0.02, "near_atoms_angstrom": {"H243": [0.0, 0.0, 0.0], "Al160": [0.11, 0.92, 1.47], "Al140": [0.11, -1.76, -0.02], "O193": [1.67, -1.31, 0.96], "O237": [-1.84, 1.01, 1.01], "O186": [-1.62, -1.84, 0.53], "O176": [1.83, 1.34, 1.08], "Al144": [-2.7, -0.5, 0.85], "O239": [0.26, -0.22, 2.86], "Al127": [3.02, -0.05, 0.93], "As104": [0.06, -2.15, -2.44], "O167": [-0.19, 2.6, 2.32], "Al195": [1.1, -1.83, 2.78], "As101": [-2.78, 0.41, -2.15], "O133": [0.96, -3.47, 0.29], "As102": [0.26, 3.0, -2.14], "Al234": [-2.64, 2.54, 1.24], "Ga89": [1.65, -0.88, -3.78], "Ga96": [-1.41, -3.76, -3.56]}}, "change of HSE06's formation energy in a cell of twice the area, eV": -0.01, "higher_forms_without_the_electronic_search": {"r²SCAN": [{"eV_higher": 0.24, "net_spin_moment_mu_B": 1, "new_bonds_angstrom": {"Al206–H243": 1.62}}, {"eV_higher": 1.2, "net_spin_moment_mu_B": 1, "new_bonds_angstrom": {"As97–H243": 1.68}, "broken_bonds_angstrom": {"Ga90–As97": 3.01}}]}}, {"charge": "−1", "formation_energy_eV": {"HSE06": -0.45, "HISS": -0.49, "r²SCAN": -0.8}, "in_HSE06": {"net_spin_moment_mu_B": 0, "atoms": [{"atom": "H243", "bonds_angstrom": {"Al140": 1.651, "Al160": 1.768}, "bond_angles_degrees": [119.5], "iao_charge": -0.22}, {"atom": "O132", "bonds_angstrom": {"Al141": 1.701, "Al231": 1.776}, "bond_angles_degrees": [133.1], "iao_charge": -0.94, "iao_charge_in_the_clean_stack": -0.92}, {"atom": "Al174", "bonds_angstrom": {"O175": 1.759, "O147": 1.781, "O205": 1.811, "O203": 1.851}, "bond_angles_degrees": [93.3, 97.9, 102.2, 106.5, 122.5, 131.3], "iao_charge": 1.36, "iao_charge_in_the_clean_stack": 1.34}, {"atom": "O133", "bonds_angstrom": {"Al230": 1.819, "Al206": 1.831, "Al210": 1.859}, "bond_angles_degrees": [98.9, 118.2, 136.1], "iao_charge": -0.9, "iao_charge_in_the_clean_stack": -0.91}, {"atom": "Al140", "bonds_angstrom": {"H243": 1.651, "O186": 1.788, "O193": 1.887, "As104": 2.391}, "bond_angles_degrees": [89.8, 99.4, 102.4, 115.3, 121.4, 127.8], "iao_charge": 0.91, "iao_charge_in_the_clean_stack": 1.04}, {"atom": "O148", "bonds_angstrom": {"Al154": 1.783, "Al209": 1.869, "Al163": 1.898}, "bond_angles_degrees": [97.1, 120.2, 125.7], "iao_charge": -0.89, "iao_charge_in_the_clean_stack": -0.86}, {"atom": "Al214", "bonds_angstrom": {"O196": 1.761, "O177": 1.796, "O158": 1.822, "O225": 1.862}, "bond_angles_degrees": [85.3, 92.9, 98.3, 109.5, 126.4, 136.3], "iao_charge": 1.33, "iao_charge_in_the_clean_stack": 1.32}, {"atom": "Al180", "bonds_angstrom": {"O225": 1.911, "O196": 1.916, "O215": 1.934, "O202": 2.113, "As6": 2.488}, "iao_charge": 1.12, "iao_charge_in_the_clean_stack": 1.12}], "new_bonds_angstrom": {"O133–Al210": 1.86, "Al140–H243": 1.65, "Al160–H243": 1.77}, "broken_bonds_angstrom": {"O132–Al174": 2.45, "O133–Al140": 3.5, "O148–Al214": 2.53, "Al180–O194": 2.71, "O215–Al223": 2.64}, "largest_move_of_a_host_atom_angstrom": {"within 5 Å": 1.33, "beyond": 0.39}, "included_correction_for_periodic_images_eV": 0.05, "near_atoms_angstrom": {"H243": [0.02, 0.24, -0.14], "Al140": [0.0, -1.41, -0.27], "Al160": [0.1, 0.98, 1.46], "O193": [1.58, -1.51, 0.75], "O237": [-1.87, 1.02, 1.04], "O186": [-1.6, -1.73, 0.46], "O176": [1.82, 1.36, 1.04], "O239": [0.3, -0.27, 2.73], "Al144": [-2.75, -0.47, 0.84], "Al127": [3.02, -0.02, 0.8], "Al195": [1.16, -1.87, 2.65], "O167": [-0.21, 2.6, 2.3], "As104": [0.54, -2.74, -2.18], "As101": [-2.82, 0.43, -2.14], "As102": [0.23, 2.99, -2.15], "Al234": [-2.71, 2.54, 1.22], "Al206": [2.79, -2.95, 0.78], "O133": [1.6, -4.34, 0.77], "Al230": [-0.15, -4.57, 1.23], "Al210": [2.78, 5.6, 1.08], "Al141": [2.29, -2.38, 5.74], "O203": [3.63, -3.39, 5.07], "O132": [3.27, -1.46, 6.79], "Al231": [4.29, -0.03, 6.56], "O177": [3.13, 1.29, 7.2], "O205": [-4.8, -3.69, 5.35], "Al174": [5.07, -2.99, 6.16], "O175": [-5.66, -1.35, 6.36], "Al163": [-5.07, 2.82, 7.12], "O225": [1.24, 1.26, 9.22], "Al214": [3.02, 1.73, 8.94], "O147": [4.66, -4.25, 7.35], "O202": [-1.35, 3.4, 9.32], "Al180": [0.67, 3.0, 9.78], "O158": [4.1, 0.36, 9.45], "O196": [2.56, 3.3, 9.59], "O215": [0.69, 4.87, 9.28], "Al209": [-5.42, 0.84, 9.1], "O148": [5.39, 2.6, 8.79], "Al154": [5.42, 3.92, 9.99], "As6": [-0.38, 2.53, 11.98]}}, "change of HSE06's formation energy in a cell of twice the area, eV": -0.03, "higher_forms_without_the_electronic_search": {"HSE06": [{"eV_higher": 0.06, "net_spin_moment_mu_B": 0, "new_bonds_angstrom": {"As101–Al140": 2.57, "O133–Al210": 1.85, "Al140–H243": 1.68, "Al160–H243": 1.78}, "broken_bonds_angstrom": {"O132–Al174": 2.52, "O133–Al140": 4.45, "Al140–O193": 3.25, "O145–Al182": 2.3, "O148–Al214": 2.55, "Al180–O194": 2.66, "O215–Al223": 2.64}}], "r²SCAN": [{"eV_higher": 0.11, "net_spin_moment_mu_B": 0, "new_bonds_angstrom": {"As101–Al140": 2.58, "O133–Al210": 1.85, "Al140–H243": 1.68, "Al160–H243": 1.78}, "broken_bonds_angstrom": {"O132–Al174": 2.57, "O133–Al140": 4.44, "Al140–O193": 3.23, "O148–Al214": 2.51, "Al180–O194": 2.7, "O215–Al223": 2.68}}, {"eV_higher": 0.53, "net_spin_moment_mu_B": 0, "new_bonds_angstrom": {"O133–Al210": 1.87, "Al140–H243": 1.63, "Al160–H243": 1.79, "O186–Al192": 1.9}, "broken_bonds_angstrom": {"O109–Al207": 2.43, "O133–Al140": 3.53, "O148–Al214": 2.49, "O164–Al192": 3.11, "Al165–O186": 2.97, "Al180–O194": 2.66, "O215–Al223": 2.67}}, {"eV_higher": 1.19, "net_spin_moment_mu_B": 0, "new_bonds_angstrom": {"Al140–H243": 1.82, "Al160–H243": 1.69}, "broken_bonds_angstrom": {"O172–Al190": 2.75, "Al180–O194": 2.58, "O215–Al223": 2.65}}, {"eV_higher": 1.29, "net_spin_moment_mu_B": 0, "new_bonds_angstrom": {"Al206–H243": 1.61}}, {"eV_higher": 1.44, "net_spin_moment_mu_B": 0, "new_bonds_angstrom": {"As97–H243": 1.52}, "broken_bonds_angstrom": {"As97–As100": 4.36}}, {"eV_higher": 1.55, "net_spin_moment_mu_B": 0, "new_bonds_angstrom": {"As97–H243": 1.52}, "broken_bonds_angstrom": {"As97–As100": 4.28}}]}}], "agreement_of_the_functionals": {"formation_energies_of_one_sign": "3 of 3"}, "run_times": ["r²SCAN relaxation in our DFT code (242 atoms): 146 s on 16 vCPUs (AMD EPYC).", "search of the defect's forms with the learned potential PET-MAD, 2 runs (243 atoms): 344 to 398 s each on 16 vCPUs (Intel Xeon).", "r²SCAN single point with a search for lower states in our DFT code (242 atoms): 100 s on 32 vCPUs (AMD EPYC).", "r²SCAN rough single points on the proposed forms in our DFT code, 4 runs (243 atoms): 60 to 282 s each on 16 vCPUs (AMD EPYC 9755, Intel Xeon 6975P-C).", "r²SCAN relaxation in our DFT code, 35 runs (242 to 243 atoms): 13 to 40 s each on one H100.", "relaxations with a learned potential, and not DFT, 6 runs (243 atoms): 7 to 18 s each on one shared H100.", "r²SCAN single point with a search for lower states in our DFT code, 3 runs (243 atoms): 14 to 17 s each on one H100.", "HSE06 relaxation in our DFT code, 2 runs (242 to 484 atoms): 32 to 51 s each on one H200.", "HSE06 single point with a search for lower states in our DFT code (242 atoms): 48 s on one H200.", "HSE06 relaxation in our DFT code, 7 runs (243 to 485 atoms): 19 to 107 s each on one H100.", "HSE06 single point with a search for lower states in our DFT code, 4 runs (243 atoms): 46 to 57 s each on one H100.", "HISS single point with a search for lower states in our DFT code, 3 runs (243 atoms): 61 to 65 s each on one H100.", "HISS single point with a search for lower states in our DFT code (242 atoms): 74 s on one H200.", "TASK single point with a search for lower states in our DFT code, 3 runs (243 atoms): 14 to 17 s each on one H100.", "TASK single point with a search for lower states in our DFT code (242 atoms): 99 s on 32 vCPUs (AMD EPYC)."]}